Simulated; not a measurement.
{"formula": "CrV(PO4)2F2", "space_group": "P-1", "property": "band gap", "method": {"name": "HSE06, without phonons or spin–orbit coupling", "program": "dft", "known_error": "In our tests on 44 magnetic insulators of 3d metals, HSE06 missed the measured gap, mostly an edge of absorption, by 0.7 eV on average, and was usually too wide."}, "notes": ["The least direct gap is taken within one spin.", "HSE06 can hold up moments and open a false gap in a compound that is really a metal, as many with one d electron or a mixed valence are.", "Coordinates of k are in the reciprocal axes of the conventional cell.", "The remaining notes are on the crystal's structure and ground state.", "r²SCAN+U can choose the wrong magnetic order, or give one to a crystal that really has none."], "caution": "The crystal's structure or ground state is in some doubt; see the notes after the results.", "structure": {"cell": {"a": 5.024, "b": 5.155, "c": 7.194, "alpha": 110.24, "beta": 107.73, "gamma": 93.76}, "sites": [["Cr", "1a", 0, 0, 0], ["V", "1h", 0.5, 0.5, 0.5], ["P", "2i", 0.0838, 0.3736, 0.7486], ["O", "2i", 0.1484, 0.1385, 0.8236], ["O", "2i", 0.1646, 0.6648, 0.9207], ["O", "2i", 0.2471, 0.3665, 0.5943], ["O", "2i", 0.2399, 0.6855, 0.3858], ["F", "2i", 0.3539, 0.1865, 0.2428]], "relaxed_in": "r²SCAN+U (U = 1 eV on Cr and 1 eV on V)", "starting_structure": "a calculated one from the Materials Project"}, "values": {"band_gap_eV": 1.67, "gap_type": "indirect", "valence_top_at": "zone-boundary point k = (0, 0.5, 0)", "conduction_bottom_at": "zone-boundary point k = (0, 0, 0.5)", "least_direct_gap_eV": 1.75, "least_direct_gap_at": "zone-boundary point k = (0, 0.5, 0)", "sizes_of_the_largest_moments_within_atomic_spheres_μB": {"Cr": 2.44}}, "ground_state": {"method": "r²SCAN+U", "program": "dft", "energy_above_hull_meV_per_atom": 49, "band_gap_eV": 0.59, "magnetic_order": "ferromagnetic", "kind_of_order_is_decided_in_this_method": false}, "notes_on_the_results": {"notes": ["Both edges belong to the majority spin.", "The remaining notes are on the crystal's structure and ground state.", "The magnetic order is undecided, since the lowest states are too close to rank with confidence.", "The gap depends on the order: in r²SCAN+U and on the same k-points, another state, with opposed spins and no net moment, has a gap that is 0.09 eV wider."]}, "run_times": {"this_property": ["HSE06 single point with band energies (14 atoms, 48 k-points, bands at 6 k-points, spin-polarised): 48 s on 16 vCPUs (AMD EPYC)."]}}